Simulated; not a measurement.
{"formula": "Cu4As", "space_group": "I4/m", "property": "relaxed structure and formation energy", "method": {"name": "r²SCAN", "program": "dft", "known_error": "On compounds other than oxides and halides in our tests, it missed measured formation enthalpies by 0.06 eV per atom and volumes by 1.6% on average. Its competing phases and elements may have used any of our builds. Put on one zero, their energies agreed within 0.13 meV per atom in nine of ten, but about one magnetic run in fifty ended in another state."}, "notes": ["A learned potential took the relaxation's first steps, and DFT finished it. No distortion of lower symmetry was looked for, except any that an order of spins or orbitals brings, so the crystal may be unstable against one.", "The hull is built from a list of measured and predicted phases of these elements, in the same method. Most of those were relaxed by a learned potential and then loosely by DFT, which in a few left the potential's cell as it was.", "In our tests the cohesive energies of 22 transition metals missed by 0.4 eV per atom on average, and a compound carries its elements' errors in proportion.", "The states at the Fermi level are averaged over about 0.1 eV.", "The formation energy is relative to fcc Cu and black As (not its usual form)."], "caution": "Some of these results are doubtful; see the notes after them.", "values": {"formation_energy_eV_per_atom": 0.059, "energy_above_hull_meV_per_atom": 62, "cohesive_energy_eV_per_atom": 3.63, "band_gap_eV": 0.0, "states_at_fermi_level_per_eV_per_atom": 0.3, "unenhanced_sommerfeld_coefficient_mJ_per_K2_per_mol_of_atoms": 0.71, "density_g_per_cm3": 8.73, "volume_Å3_per_atom": 12.51, "magnetic_order": "none", "dimensions_of_bonding": 3, "is_polar": false, "nearest_neighbours_Å": {"Cu–Cu": 2.55, "Cu–As": 2.57}, "neighbours": {"Cu": "9 Cu at 2.55 to 2.68 Å and 3 As (1 at 2.57 and 2 at 2.64 Å)", "As": "12 Cu (4 at 2.57 and 8 at 2.64 Å) [AsCu₁₂ cuboctahedron]"}, "lowest_mixture_of_other_formulas": [{"formula": "Cu", "share_of_atoms": 0.78}, {"formula": "CuAs10", "space_group": "P-1", "share_of_atoms": 0.22, "formation_energy_eV_per_atom": -0.011, "structure_is_by_analogy": true}], "energy_above_that_mixture_meV_per_atom": 62}, "structure": {"cell": {"a": 5.833, "c": 3.677}, "sites": [["Cu", "8h", 0.1921, 0.3962, 0], ["As", "2a", 0, 0, 0]], "relaxed_in": "r²SCAN", "before_relaxation": {"source": "a calculated one from the Alexandria database", "space_group": "I4/m", "cell": {"a": 5.871, "c": 3.765}, "sites": [["Cu", "8h", 0.1926, 0.3957, 0], ["As", "2a", 0, 0, 0]]}}, "notes_on_the_results": {"notes": ["Through its 3 As, Cu shares edges with 5 Cu, and corners with 23 Cu (Cu–As–Cu 59 to 180°).", "Learned potentials relaxed some other structures of this formula and put them higher, and DFT didn't calculate them, so one may still be lower. The nearest is in space group P2_13, and is estimated to lie about 40 meV per atom higher.", "The relaxed crystal is itself among the listed phases, one from Alexandria.", "No lower state came from starting with parallel or opposed spins."]}, "run_times": {"relaxation_and_ground_state": ["The learned potential PET-MAD, first guess at the structure, which DFT may not use (5 atoms): 11 s on 4 vCPUs (AMD EPYC).", "r²SCAN single point, 8 runs: from 8 s (5 atoms, 160 k-points, spin-polarised) to 15 s (10 atoms, 250 k-points, spin-polarised, light settings) on 4 vCPUs (AMD EPYC), summing to 81 s.", "r²SCAN single point, 2 runs (10 atoms, 324 k-points, spin-polarised, light settings): 11 to 19 s each on 16 vCPUs (AMD EPYC).", "r²SCAN relaxation (5 atoms, 640 k-points, 5 steps): 18 s on 4 vCPUs (AMD EPYC).", "r²SCAN single point with band energies (5 atoms, 768 k-points, bands at 414 k-points): 17 s on 4 vCPUs (AMD EPYC).", "Together these used 16 vCPU-minutes."]}}